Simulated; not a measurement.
{"formula": "Sc12InAl3", "space_group": "P4/mmm", "property": "relaxed structure and formation energy", "method": {"name": "r²SCAN", "program": "dft", "known_error": "On alloys and other crystals with few anions or none in our tests, it missed measured formation enthalpies by 0.05 eV per atom and volumes by 1.5% on average. Its competing phases and elements may have used any of our builds. Put on one zero, their energies agreed within 0.13 meV per atom in nine of ten, but about one magnetic run in fifty ended in another state."}, "notes": ["A learned potential took the relaxation's first steps, and DFT finished it. No distortion of lower symmetry was looked for, except any that an order of spins or orbitals brings, so the crystal may be unstable against one.", "The hull is built from a list of measured and predicted phases of these elements, in the same method. Most of those were relaxed by a learned potential and then loosely by DFT, which in a few left the potential's cell as it was.", "In our tests the cohesive energies of 22 transition metals missed by 0.4 eV per atom on average, and a compound carries its elements' errors in proportion.", "The states at the Fermi level are averaged over about 0.1 eV.", "A label such as Sc1 counts that element's sites, in the structure's order.", "The formation energy is relative to hcp Sc (ferromagnetic in r²SCAN, unlike the real metal; the moments lower that metal by about 40 meV per Sc atom), tetragonal In and fcc Al.", "Our list of phases has no other structure of this formula, so none was compared.", "r²SCAN can give a metal moments that are too large, or that the real one lacks, and can choose the wrong order."], "values": {"formation_energy_eV_per_atom": -0.285, "energy_above_hull_meV_per_atom": 31, "cohesive_energy_eV_per_atom": 4.13, "band_gap_eV": 0.0, "states_at_fermi_level_per_eV_per_atom": 0.72, "unenhanced_sommerfeld_coefficient_mJ_per_K2_per_mol_of_atoms": 1.69, "density_g_per_cm3": 3.43, "volume_Å3_per_atom": 22.22, "magnetic_order": "ferromagnetic", "kind_of_order_is_decided_in_this_method": true, "net_moment_μB_per_formula_unit": 7.16, "dimensions_of_bonding": 3, "is_polar": false, "nearest_neighbours_Å": {"Sc–Al": 3.13, "Sc–Sc": 3.13, "Sc–In": 3.16}, "neighbours": {"Sc1": "4 In at 3.16 Å and 8 Sc at 3.20 Å [cuboctahedron]", "Sc2, Sc3 and Sc5": "8 Sc at 3.13 to 3.16 Å and 4 Al at 3.14 to 3.16 Å [cuboctahedron]", "Sc4": "8 Sc (2 at 3.13, 4 at 3.16 and 2 at 3.20 Å), 2 Al at 3.13 Å and 2 In at 3.20 Å [cuboctahedron]", "In": "12 Sc (4 at 3.16 and 8 at 3.20 Å) [cuboctahedron]", "Al1 and Al2": "12 Sc at 3.13 to 3.16 Å [cuboctahedron]"}, "lowest_mixture_of_other_formulas": [{"formula": "Sc3Al", "space_group": "P6_3/mmc", "share_of_atoms": 0.75, "formation_energy_eV_per_atom": -0.295, "structure_is_from": "the Materials Project"}, {"formula": "Sc3In", "space_group": "P6_3/mmc", "share_of_atoms": 0.25, "formation_energy_eV_per_atom": -0.382, "structure_is_from": "the Materials Project"}], "energy_above_that_mixture_meV_per_atom": 31}, "structure": {"cell": {"a": 4.464, "c": 17.841}, "sites": [["Sc", "1a", 0, 0, 0], ["Sc", "1b", 0, 0, 0.5], ["Sc", "2g", 0, 0, 0.2516], ["Sc", "4i", 0, 0.5, 0.1286], ["Sc", "4i", 0, 0.5, 0.3761], ["In", "1c", 0.5, 0.5, 0], ["Al", "1d", 0.5, 0.5, 0.5], ["Al", "2h", 0.5, 0.5, 0.2516]], "relaxed_in": "r²SCAN", "before_relaxation": {"source": "a calculated one from the Alexandria database", "space_group": "P4/mmm", "cell": {"a": 4.448, "c": 17.777}, "sites": [["Sc", "1a", 0, 0, 0], ["Sc", "1b", 0, 0, 0.5], ["Sc", "2g", 0, 0, 0.2526], ["Sc", "4i", 0, 0.5, 0.1299], ["Sc", "4i", 0, 0.5, 0.3762], ["In", "1c", 0.5, 0.5, 0], ["Al", "1d", 0.5, 0.5, 0.5], ["Al", "2h", 0.5, 0.5, 0.2524]]}}, "notes_on_the_results": {"notes": ["The relaxed crystal is itself among the listed phases, one from Alexandria."]}, "run_times": {"relaxation_and_ground_state": ["The learned potential PET-MAD, first guess at the structure, which DFT may not use (16 atoms): 13 s on 4 vCPUs (AMD EPYC).", "r²SCAN single point, 2 runs (16 atoms): 15 s (32 k-points, spin-polarised) and 17 s (243 k-points, light settings) on 4 vCPUs (AMD EPYC).", "r²SCAN single point, 35 runs (spin-polarised): from 11 s (16 atoms, 200 k-points, light settings) to 2.2 min (32 atoms, 100 k-points, light settings) on 16 vCPUs (AMD EPYC), summing to 28 min.", "r²SCAN relaxation, 3 runs (16 atoms, spin-polarised): from 21 s (144 k-points, 2 steps) to 4.8 min (676 k-points, 10 steps) on 16 vCPUs (AMD EPYC), summing to 5.5 min.", "r²SCAN single point (16 atoms, 243 k-points, spin-polarised, light settings): 2.8 min on 16 vCPUs (AMD EPYC).", "r²SCAN single point with band energies (16 atoms, 676 k-points, bands at 77 k-points, spin-polarised): 48 s on 16 vCPUs (AMD EPYC).", "Together these used 9.9 vCPU-hours."]}}